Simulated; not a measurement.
{"formula": "SrMnCl6", "space_group": "C2/c", "property": "effective masses", "method": {"name": "r²SCAN+U+rVV10 without spin–orbit coupling or phonons, as the bare bands' conductivity masses, averaged over each edge's carriers at 300 K", "program": "The DFT code and BoltzTraP2 26.3.1"}, "notes": ["A carrier's mass is the harmonic mean over directions.", "The distance to the next band is the least at one k-point, among the states within 0.1 eV of the edge.", "A density-of-states mass is that of one band with both spins which would hold as many carriers.", "The moments are held in their order, which a real crystal may have lost at 300 K. Another order, even of nearly the same energy, can halve or double a heavy mass.", "These masses can depend strongly on the U, and with the same U two codes differed by a quarter in one of our tests. Real carriers in such a crystal may hop as small polarons, which are left out.", "Coordinates of k are in the reciprocal axes of the conventional cell.", "The remaining notes are on the crystal's structure and ground state.", "In our tests on five chlorides and bromides, the gap in r²SCAN with a U was up to 1.5 eV too narrow.", "r²SCAN+U+rVV10 can choose the wrong magnetic order, or give one to a crystal that really has none."], "caution": "Some of these results are doubtful; see the notes after them.", "values": {"electron_mass_mₑ": 2.0, "electron_masses_by_direction_mₑ": {"along b": 1.4, "along c": 1.5, "normal to the bc plane": 9.3}, "electron_density_of_states_mass_mₑ": 1.5, "effective_density_of_conduction_states_at_300_K_per_cm3": 4.5e+19, "conduction_bottom_at": "zone-boundary point k = (1, 0, 0)", "distance_to_the_next_conduction_band_of_its_spin_eV": 0.12, "distance_to_the_conduction_bottom_of_the_other_spin_eV": 1.84, "hole_mass_mₑ": 6.2, "hole_masses_by_direction_mₑ": {"at 22° from the normal to the bc plane": 4.2, "at 20° from [10−1]": 7.8, "along b": 8.7}, "hole_density_of_states_mass_mₑ": 5.5, "effective_density_of_valence_states_at_300_K_per_cm3": 3.2e+20, "valence_top_at": "near k = (0, 0.28, 0)", "distance_to_the_next_valence_band_of_its_spin_eV": 0.0, "distance_to_the_valence_top_of_the_other_spin_eV": 0.04}, "structure": {"cell": {"a": 9.319, "b": 8.302, "c": 10.053, "beta": 92.13}, "sites": [["Sr", "4e", 0, 0.5297, 0.25], ["Mn", "4c", 0.25, 0.25, 0], ["Cl", "8f", 0.0238, 0.1839, 0.9272], ["Cl", "8f", 0.1874, 0.2224, 0.2176], ["Cl", "8f", 0.1872, 0.4829, 0.5015]], "relaxed_in": "r²SCAN+U+rVV10 (U = 1.7 eV on Mn)", "starting_structure": "a guess, made by putting other elements into another crystal's structure, and relaxing or resizing it with learned potentials"}, "ground_state": {"method": "r²SCAN+U+rVV10", "program": "dft", "energy_above_hull_meV_per_atom": 11, "magnetic_order": "ferromagnetic"}, "notes_on_the_results": {"notes": ["HSE06 puts the valence top at Γ, so the holes' masses may differ from these.", "The gap of these bands, 1.03 eV, is well under HSE06's, 1.89, but HSE06 can overstate the gaps of such compounds, so either may be the nearer."], "on_the_method": {"known_error": "We have no test on magnets or on bands as narrow as its holes', whose masses depend strongly on the functional and the U, and whose real carriers often hop as small polarons."}}, "run_times": {"this_property": ["r²SCAN+U+rVV10 single point with band energies, 7 runs (16 atoms, 100 k-points, spin-polarised): from 9 s (bands at 1 k-point) to 81 s (bands at 320 k-points) on 16 vCPUs, summing to 6.0 min.", "BoltzTraP2, band interpolation and Boltzmann transport (16 atoms, 18 bands, 561 irreducible k-points): 30 s on 4 vCPUs (Intel Xeon).", "Together these used 98 vCPU-minutes."]}}